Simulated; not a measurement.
{"material": "amorphous Si₇₄H₂₆ at 1.986 g/cm³", "nominal_atomic_percent": {"H": 26.0, "Si": 74.0}, "how_its_cells_were_made": "Learned potentials (NEPs) cooled 6 melts of about 123 atoms (starting temperature 2000 to 2300 K) at 4.5 to 280 K/ps, at the stated density. Of several coolings of each, the amorphous one of lowest energy was annealed by the learned potential PET-MAD. The amorphous ones were 6 from NEP89. VASP, in r²SCAN+rVV10 without spin, then relaxed each glass's atoms at 0 K. Springs hindered gas molecules from forming while it was hot. The density is an input. So fast a quench leaves far more dangling bonds than a real film has, and the composition may really crystallise or unmix.", "cell": "Number 6 of 6. One cell's values scatter about the glass's.", "atoms_in_the_cell": {"H": 32, "Si": 91}, "structure": {"method": "A learned potential's quench, last relaxed in r²SCAN+rVV10 by our DFT code.", "cubic_cell_side_angstrom": 12.934, "positions_angstrom": {"H": [[6.57, 12.07, 3.65], [8.51, 1.34, 10.1], [6.22, 12.91, 10.72], [9.0, 1.74, 6.68], [11.42, 11.72, 10.61], [10.56, 1.32, 8.51], [3.96, 11.45, 1.58], [7.96, 1.31, 1.34], [11.25, 3.04, 0.81], [8.42, 11.4, 9.28], [4.95, 0.67, 1.89], [5.54, 9.93, 1.35], [12.63, 11.89, 0.97], [7.08, 0.8, 6.77], [7.39, 1.4, 4.38], [8.87, 6.68, 1.09], [9.34, 1.39, 3.07], [11.46, 1.06, 10.65], [1.14, 0.9, 6.24], [9.65, 12.64, 1.32], [8.33, 9.72, 11.25], [10.66, 9.82, 0.81], [9.34, 8.85, 2.84], [9.94, 9.59, 9.52], [6.43, 12.39, 8.42], [10.33, 3.25, 3.66], [9.25, 3.95, 6.27], [9.01, 3.12, 8.57], [9.07, 7.87, 11.57], [6.16, 10.61, 11.52], [5.65, 12.49, 0.07], [0.35, 2.7, 2.28]], "Si": [[2.37, 4.19, 4.13], [6.98, 9.39, 11.76], [7.77, 6.3, 7.9], [2.66, 9.54, 12.29], [2.91, 2.65, 6.03], [6.74, 7.86, 4.39], [1.22, 0.14, 7.55], [2.09, 8.67, 8.51], [7.13, 8.18, 6.71], [9.37, 9.13, 6.41], [7.99, 5.85, 4.17], [12.8, 11.17, 10.53], [5.49, 4.81, 1.33], [10.25, 6.26, 3.87], [3.45, 2.78, 9.64], [2.22, 5.45, 12.55], [12.0, 7.07, 0.89], [8.03, 4.8, 6.2], [2.03, 6.38, 9.06], [10.62, 8.88, 8.38], [1.67, 12.74, 10.66], [4.48, 1.6, 2.96], [7.51, 4.26, 10.77], [11.03, 8.24, 4.9], [1.01, 12.47, 1.38], [11.31, 4.21, 4.29], [7.94, 11.54, 3.86], [7.91, 2.48, 9.34], [5.2, 7.09, 1.17], [6.42, 1.79, 7.67], [7.36, 11.24, 8.24], [3.79, 10.32, 8.78], [1.24, 1.92, 9.15], [2.68, 10.71, 1.36], [5.7, 7.88, 10.49], [4.43, 2.21, 11.73], [10.09, 6.95, 11.03], [6.65, 8.95, 1.09], [1.19, 1.24, 12.55], [6.28, 3.45, 12.53], [6.16, 3.52, 6.17], [12.01, 9.38, 1.3], [2.68, 3.09, 0.08], [12.56, 2.03, 10.87], [0.82, 0.0, 3.68], [0.96, 3.36, 7.08], [9.95, 6.67, 8.72], [4.0, 5.02, 8.84], [3.38, 6.32, 4.98], [9.56, 12.89, 2.78], [0.64, 5.73, 10.86], [4.18, 4.62, 6.51], [3.63, 3.6, 2.16], [1.47, 7.16, 3.49], [2.84, 9.09, 3.09], [5.08, 12.85, 11.68], [7.97, 2.77, 1.09], [0.64, 5.7, 7.27], [6.3, 2.4, 4.16], [11.51, 4.99, 8.16], [8.62, 11.3, 6.15], [0.22, 7.32, 5.53], [0.92, 5.86, 1.61], [0.83, 10.89, 4.87], [2.97, 10.14, 5.1], [10.74, 12.32, 6.18], [2.96, 0.76, 4.5], [12.85, 9.73, 8.61], [10.11, 5.98, 1.57], [10.0, 3.84, 0.64], [11.65, 3.35, 6.47], [7.94, 9.35, 3.01], [0.29, 9.57, 12.17], [12.0, 10.01, 3.59], [6.22, 5.78, 9.57], [12.72, 11.36, 6.96], [11.44, 12.32, 3.96], [2.29, 8.24, 6.22], [7.13, 4.11, 2.82], [0.33, 4.03, 2.98], [5.91, 9.33, 8.45], [3.82, 7.43, 12.2], [3.49, 11.26, 10.9], [4.37, 11.98, 5.39], [11.82, 4.17, 10.36], [12.29, 7.51, 11.56], [4.2, 1.38, 7.97], [10.41, 1.48, 7.03], [9.78, 4.72, 11.44], [4.62, 7.56, 3.39], [3.38, 12.21, 7.49]]}}, "density": {"method": "It's an input.", "g_per_cm3": 1.99}, "pressure": {"method": "The static pressure at that density, in r²SCAN+rVV10 by our DFT code.", "known_error": "It was within 1.5 GPa of VASP's in 19 films. It depends on the quench, and isn't a prediction of a deposited film's stress.", "gpa": 0.4}, "thermal_conductivity": {"method": "Calculated by the harmonic theory of Allen and Feldman, in r²SCAN+rVV10 without spin, by our plane-wave PAW DFT code. That relaxed the cell's atoms again at its volume, to 0.003 eV/Å, and found its force constants by perturbation theory, at 500 eV and the k-point (¼, ¼, ¼). They were interpolated to 4×4×4 wavevectors. The long-ranged forces of the Born charges are left out in this cell, where the filled and empty levels at that k-point, which may be a defect's, lie within 0.5 eV, and the levels there are smeared by 0.05 eV. A mode's diffusivity sums its couplings to the others by the heat flux, and we gave that sum's delta function a Gaussian's standard deviation of 1.1 meV, which is four spacings of the lower half of the modes. The modes have Bose–Einstein statistics, and the structure is frozen at every temperature. Anharmonicity, the long free paths of sound waves, any electrons' heat and a film's interfaces are left out.", "known_error": "It failed its check, and can read far too low. For 17 films of silicon nitride, silicon and carbon at room temperature, it gave a median 0.7 of the measured value, and 0.4 to 1.0 for eight in ten. It told them apart no better than one constant does. Hydrogenated silicon came out at a third of the measured value, and a bulk diamond-like carbon at under a tenth. Three carbon films read 0.8 to 1.5 at room temperature, and 0.4 to 0.9 at 100 K.", "at_300_k_w_per_m_k": 0.535, "along_x_y_and_z_at_300_k_w_per_m_k": [0.514, 0.53, 0.561], "by_temperature_w_per_m_k": {"100 K": 0.338, "150 K": 0.429, "200 K": 0.482, "250 K": 0.515, "300 K": 0.535, "400 K": 0.558, "500 K": 0.57, "600 K": 0.576}}, "run_times": ["r²SCAN+rVV10 relaxation, perturbation theory and Allen–Feldman sums in our DFT code (123 atoms): 2,104 s on 16 vCPUs (AMD EPYC)."]}